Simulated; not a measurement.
{"series": "Ions by the loss of NMe2 from Sn(NMe2)X, in the gas", "what_changes": "the ligand X", "about": "These values are gathered from the members' own records, and the series may have further members that aren't given here. A pair of members is compared in the methods that have both. The methods disagree on it if two put it in opposite orders, each by more than any stated margin, and it's otherwise too close to tell if one is within that margin. Signs are counted likewise. A percentage is null where the mean size is within the margin. Agreement between methods doesn't show that they're right.", "quantities": [{"quantity": "the threshold at 0 K of dissociative attachment, with the electron on what is lost, in eV", "methods_and_checks": ["A threshold is the least energy that an electron has to bring for the parts at rest, with no barrier or resonance calculated, and a negative one means that the step gives out energy. Single points in PySCF, in a triple-zeta basis with diffuse functions (quadruple zeta for CCSD(T)), on ωB97X-D3(BJ) structures, with a shared spin–orbit shift and, unless the value is vertical, zero-point energy. A member may never have been made. Each ion has the lowest form that any start reached. Other isomers weren't searched for, and may lie lower. Thresholds of attachment aren't checked against measurements."], "members": [{"member": "e⁻ + SnH(NMe2) → SnH + NMe2⁻ (X = H)", "ωB97M-V": 2.18, "PBE0-D3(BJ)": 2.2, "r²SCAN-D4": 2.15, "B2GP-PLYP-D3(BJ)": 2.32, "CCSD(T)": 2.27}, {"member": "e⁻ + SnMe(NMe2) → SnMe + NMe2⁻ (X = Me)", "ωB97M-V": 2.2, "PBE0-D3(BJ)": 2.21, "r²SCAN-D4": 2.17, "B2GP-PLYP-D3(BJ)": 2.33, "CCSD(T)": 2.31}, {"member": "e⁻ + Sn(iPr)(NMe2) → Sn(iPr) + NMe2⁻ (X = iPr, isopropyl)", "ωB97M-V": 2.22, "PBE0-D3(BJ)": 2.21, "r²SCAN-D4": 2.17, "B2GP-PLYP-D3(BJ)": 2.33, "CCSD(T)": 2.33}, {"member": "e⁻ + Sn(tBu)(NMe2) → Sn(tBu) + NMe2⁻ (X = tBu, tert-butyl)", "ωB97M-V": 2.16, "PBE0-D3(BJ)": 2.14, "r²SCAN-D4": 2.1, "B2GP-PLYP-D3(BJ)": 2.26}, {"member": "e⁻ + SnCl(NMe2) → SnCl + NMe2⁻ (X = Cl)", "ωB97M-V": 2.26, "PBE0-D3(BJ)": 2.27, "r²SCAN-D4": 2.23, "B2GP-PLYP-D3(BJ)": 2.4, "CCSD(T)": 2.37}, {"member": "e⁻ + Sn(NMe2)2 → Sn(NMe2) + NMe2⁻ (X = NMe2, dimethylamido)", "ωB97M-V": 2.05, "PBE0-D3(BJ)": 2.01, "r²SCAN-D4": 1.94, "B2GP-PLYP-D3(BJ)": 2.11, "CCSD(T)": 2.11}], "agreement": {"margin": 0.05, "all methods": {"on_each_member's_sign": {"agree": 6, "disagree": 0}, "on_each_pair's_order": {"agree": 9, "disagree": 0, "too_close_to_tell": 6}}, "PBE0-D3(BJ) against ωB97M-V": {"on_each_member's_sign": {"agree": 6, "disagree": 0}, "on_each_pair's_order": {"agree": 9, "disagree": 0, "too_close_to_tell": 6}, "mean_difference": -0.005, "mean_absolute_difference_as_percent_of_the_mean_size": 0.8, "mean_absolute_difference_in_changes_between_members_as_percent_of_their_mean_size": 32.8}, "r²SCAN-D4 against ωB97M-V": {"on_each_member's_sign": {"agree": 6, "disagree": 0}, "on_each_pair's_order": {"agree": 9, "disagree": 0, "too_close_to_tell": 6}, "mean_difference": -0.0517, "mean_absolute_difference_as_percent_of_the_mean_size": 2.4, "mean_absolute_difference_in_changes_between_members_as_percent_of_their_mean_size": 40.8}, "B2GP-PLYP-D3(BJ) against ωB97M-V": {"on_each_member's_sign": {"agree": 6, "disagree": 0}, "on_each_pair's_order": {"agree": 9, "disagree": 0, "too_close_to_tell": 6}, "mean_difference": 0.113, "mean_absolute_difference_as_percent_of_the_mean_size": 5.2, "mean_absolute_difference_in_changes_between_members_as_percent_of_their_mean_size": 43.2}, "CCSD(T) against ωB97M-V": {"on_each_member's_sign": {"agree": 5, "disagree": 0}, "on_each_pair's_order": {"agree": 6, "disagree": 0, "too_close_to_tell": 4}, "mean_difference": 0.096, "mean_absolute_difference_as_percent_of_the_mean_size": 4.4, "mean_absolute_difference_in_changes_between_members_as_percent_of_their_mean_size": 26.1}}}, {"quantity": "the threshold at 0 K of dissociative ionisation, in eV", "methods_and_checks": ["A threshold is the least energy that an electron has to bring for the parts at rest, with no barrier or resonance calculated, and a negative one means that the step gives out energy. Single points in PySCF, in a triple-zeta basis with diffuse functions (quadruple zeta for CCSD(T)), on ωB97X-D3(BJ) structures, with a shared spin–orbit shift and, unless the value is vertical, zero-point energy. A member may never have been made. Each ion has the lowest form that any start reached. Other isomers weren't searched for, and may lie lower. The check that follows covers only the members that are marked as within it. On 16 measured thresholds of dissociative ionisation (of halomethanes, three hydrides and three carbonyls), ωB97M-V is off by a mean of 0.25 eV (2.1%), which passes the limit of 3% that was set beforehand, as do its trends."], "members": [{"member": "e⁻ + SnH(NMe2) → SnH⁺ + NMe2 + 2 e⁻ (X = H)", "ωB97M-V": 9.91, "PBE0-D3(BJ)": 9.95, "r²SCAN-D4": 10.02, "B2GP-PLYP-D3(BJ)": 10.05, "CCSD(T)": 10.09}, {"member": "e⁻ + SnMe(NMe2) → SnMe⁺ + NMe2 + 2 e⁻ (X = Me)", "ωB97M-V": 9.39, "PBE0-D3(BJ)": 9.39, "r²SCAN-D4": 9.44, "B2GP-PLYP-D3(BJ)": 9.51, "CCSD(T)": 9.6}, {"member": "e⁻ + Sn(iPr)(NMe2) → Sn(iPr)⁺ + NMe2 + 2 e⁻ (X = iPr, isopropyl)", "ωB97M-V": 9.23, "PBE0-D3(BJ)": 9.18, "r²SCAN-D4": 9.2, "B2GP-PLYP-D3(BJ)": 9.34, "CCSD(T)": 9.45}, {"member": "e⁻ + Sn(tBu)(NMe2) → Sn(tBu)⁺ + NMe2 + 2 e⁻ (X = tBu, tert-butyl)", "ωB97M-V": 9.1, "PBE0-D3(BJ)": 9.02, "r²SCAN-D4": 9.05, "B2GP-PLYP-D3(BJ)": 9.2}, {"member": "e⁻ + SnCl(NMe2) → SnCl⁺ + NMe2 + 2 e⁻ (X = Cl)", "ωB97M-V": 9.88, "PBE0-D3(BJ)": 9.86, "r²SCAN-D4": 9.87, "B2GP-PLYP-D3(BJ)": 9.99, "CCSD(T)": 10.04}, {"member": "e⁻ + Sn(NMe2)2 → Sn(NMe2)⁺ + NMe2 + 2 e⁻ (X = NMe2, dimethylamido)", "ωB97M-V": 8.84, "PBE0-D3(BJ)": 8.76, "r²SCAN-D4": 8.75, "B2GP-PLYP-D3(BJ)": 8.82, "CCSD(T)": 8.93}], "agreement": {"margin": 0.05, "all methods": {"on_each_member's_sign": {"agree": 6, "disagree": 0}, "on_each_pair's_order": {"agree": 14, "disagree": 0, "too_close_to_tell": 1}}, "PBE0-D3(BJ) against ωB97M-V": {"on_each_member's_sign": {"agree": 6, "disagree": 0}, "on_each_pair's_order": {"agree": 14, "disagree": 0, "too_close_to_tell": 1}, "mean_difference": -0.0317, "mean_absolute_difference_as_percent_of_the_mean_size": 0.5, "mean_absolute_difference_in_changes_between_members_as_percent_of_their_mean_size": 11.1}, "r²SCAN-D4 against ωB97M-V": {"on_each_member's_sign": {"agree": 6, "disagree": 0}, "on_each_pair's_order": {"agree": 14, "disagree": 0, "too_close_to_tell": 1}, "mean_difference": -0.00333, "mean_absolute_difference_as_percent_of_the_mean_size": 0.6, "mean_absolute_difference_in_changes_between_members_as_percent_of_their_mean_size": 16.8}, "B2GP-PLYP-D3(BJ) against ωB97M-V": {"on_each_member's_sign": {"agree": 6, "disagree": 0}, "on_each_pair's_order": {"agree": 14, "disagree": 0, "too_close_to_tell": 1}, "mean_difference": 0.0933, "mean_absolute_difference_as_percent_of_the_mean_size": 1.1, "mean_absolute_difference_in_changes_between_members_as_percent_of_their_mean_size": 11.0}, "CCSD(T) against ωB97M-V": {"on_each_member's_sign": {"agree": 5, "disagree": 0}, "on_each_pair's_order": {"agree": 9, "disagree": 0, "too_close_to_tell": 1}, "mean_difference": 0.172, "mean_absolute_difference_as_percent_of_the_mean_size": 1.8, "mean_absolute_difference_in_changes_between_members_as_percent_of_their_mean_size": 11.1}}}, {"quantity": "the threshold at 0 K of dissociative attachment, with the electron on what remains, in eV", "methods_and_checks": ["A threshold is the least energy that an electron has to bring for the parts at rest, with no barrier or resonance calculated, and a negative one means that the step gives out energy. Single points in PySCF, in a triple-zeta basis with diffuse functions (quadruple zeta for CCSD(T)), on ωB97X-D3(BJ) structures, with a shared spin–orbit shift and, unless the value is vertical, zero-point energy. A member may never have been made. Each ion has the lowest form that any start reached. Other isomers weren't searched for, and may lie lower. Thresholds of attachment aren't checked against measurements."], "members": [{"member": "e⁻ + SnH(NMe2) → SnH⁻ + NMe2 (X = H)", "ωB97M-V": 1.56, "PBE0-D3(BJ)": 1.39, "r²SCAN-D4": 1.23, "B2GP-PLYP-D3(BJ)": 1.7, "CCSD(T)": 1.61}, {"member": "e⁻ + SnMe(NMe2) → SnMe⁻ + NMe2 (X = Me)", "ωB97M-V": 1.85, "PBE0-D3(BJ)": 1.67, "r²SCAN-D4": 1.53, "B2GP-PLYP-D3(BJ)": 1.95, "CCSD(T)": 1.9}, {"member": "e⁻ + Sn(iPr)(NMe2) → Sn(iPr)⁻ + NMe2 (X = iPr, isopropyl)", "ωB97M-V": 1.73, "PBE0-D3(BJ)": 1.54, "r²SCAN-D4": 1.39, "B2GP-PLYP-D3(BJ)": 1.82, "CCSD(T)": 1.78}, {"member": "e⁻ + Sn(tBu)(NMe2) → Sn(tBu)⁻ + NMe2 (X = tBu, tert-butyl)", "ωB97M-V": 1.62, "PBE0-D3(BJ)": 1.43, "r²SCAN-D4": 1.27, "B2GP-PLYP-D3(BJ)": 1.7}, {"member": "e⁻ + SnCl(NMe2) → SnCl⁻ + NMe2 (X = Cl)", "ωB97M-V": 1.42, "PBE0-D3(BJ)": 1.29, "r²SCAN-D4": 1.18, "B2GP-PLYP-D3(BJ)": 1.57, "CCSD(T)": 1.51}, {"member": "e⁻ + Sn(NMe2)2 → Sn(NMe2)⁻ + NMe2 (X = NMe2, dimethylamido)", "ωB97M-V": 1.89, "PBE0-D3(BJ)": 1.7, "r²SCAN-D4": 1.58, "B2GP-PLYP-D3(BJ)": 1.99, "CCSD(T)": 1.96}], "agreement": {"margin": 0.05, "all methods": {"on_each_member's_sign": {"agree": 6, "disagree": 0}, "on_each_pair's_order": {"agree": 12, "disagree": 0, "too_close_to_tell": 3}}, "PBE0-D3(BJ) against ωB97M-V": {"on_each_member's_sign": {"agree": 6, "disagree": 0}, "on_each_pair's_order": {"agree": 13, "disagree": 0, "too_close_to_tell": 2}, "mean_difference": -0.175, "mean_absolute_difference_as_percent_of_the_mean_size": 10.4, "mean_absolute_difference_in_changes_between_members_as_percent_of_their_mean_size": 11.1}, "r²SCAN-D4 against ωB97M-V": {"on_each_member's_sign": {"agree": 6, "disagree": 0}, "on_each_pair's_order": {"agree": 12, "disagree": 0, "too_close_to_tell": 3}, "mean_difference": -0.315, "mean_absolute_difference_as_percent_of_the_mean_size": 18.8, "mean_absolute_difference_in_changes_between_members_as_percent_of_their_mean_size": 19.5}, "B2GP-PLYP-D3(BJ) against ωB97M-V": {"on_each_member's_sign": {"agree": 6, "disagree": 0}, "on_each_pair's_order": {"agree": 13, "disagree": 0, "too_close_to_tell": 2}, "mean_difference": 0.11, "mean_absolute_difference_as_percent_of_the_mean_size": 6.6, "mean_absolute_difference_in_changes_between_members_as_percent_of_their_mean_size": 15.0}, "CCSD(T) against ωB97M-V": {"on_each_member's_sign": {"agree": 5, "disagree": 0}, "on_each_pair's_order": {"agree": 9, "disagree": 0, "too_close_to_tell": 1}, "mean_difference": 0.062, "mean_absolute_difference_as_percent_of_the_mean_size": 3.7, "mean_absolute_difference_in_changes_between_members_as_percent_of_their_mean_size": 8.1}}}]}